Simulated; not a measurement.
{"formula": "TaIr3Ga2", "space_group": "P4/mmm", "property": "electric field gradients and quadrupole couplings", "method": {"name": "r²SCAN", "program": "dft", "known_error": "These runs use's own PAW data, which differ from the ground state's."}, "notes": ["The gradients are for atoms at rest. Vzz is the tensor's principal value of largest size. A coupling is the size of eQVzz/h, for the isotope's tabulated quadrupole moment Q (Stone, IAEA, INDC(NDS)-0833, 2021). A site's number counts its element's sites in the structure's order.", "Spin–orbit coupling is left out, which can move the gradients at and beside Ta and Ir. In our tests it moved some heavy elements' by next to nothing, and Bi's in Bi₂Se₃ by over half."], "caution": "Some of these results are doubtful; see the notes after them.", "structure": {"cell": {"a": 2.917, "c": 10.178}, "sites": [["Ta", "1a", 0, 0, 0], ["Ir", "1d", 0.5, 0.5, 0.5], ["Ir", "2h", 0.5, 0.5, 0.1875], ["Ga", "2g", 0, 0, 0.3424]], "relaxed_in": "r²SCAN", "starting_structure": "a calculated one from the Alexandria database"}, "values": {"sites": {"Ta": {"Vzz_1e21_V_per_m2": 3.18, "asymmetry": 0.0, "isotope": "181Ta", "quadrupole_coupling_size_MHz": 243, "highest_NQR_line_MHz": 52.2}, "Ir1": {"Vzz_1e21_V_per_m2": 8.52, "asymmetry": 0.0, "Vzz_axis": "along c", "isotope": "191Ir", "quadrupole_coupling_size_MHz": 168, "highest_NQR_line_MHz": 84.1}, "Ir2": {"Vzz_1e21_V_per_m2": 4.76, "asymmetry": 0.0, "Vzz_axis": "along c", "isotope": "191Ir", "quadrupole_coupling_size_MHz": 93.9, "highest_NQR_line_MHz": 47.0}, "Ga": {"Vzz_1e21_V_per_m2": -1.12, "asymmetry": 0.0, "isotope": "69Ga", "quadrupole_coupling_size_MHz": 4.62, "highest_NQR_line_MHz": 2.31}}}, "ground_state": {"method": "r²SCAN", "program": "dft", "energy_above_hull_meV_per_atom": 50, "magnetic_order": "none"}, "notes_on_the_results": {"notes": ["By Löwdin's projections in the DFT code, Ir1's d orbitals hold 8.16 electrons, and dxy + dx²−y² − (dxz + dyz)/2 − dz² is −0.03, with z along the axis of Vzz; Ir2's d orbitals hold 8.04 electrons, and dxy + dx²−y² − (dxz + dyz)/2 − dz² is −0.05, with z along the axis of Vzz. These counts move charge from anions to cations, so they compare only between sites with like neighbours, and to about 0.03 electron. A positive imbalance makes Vzz more positive, but uneven p orbitals, which aren't counted, often outweigh it.", "The gradient at Ir1 and Ir2 is less sure than the known error says.", "At Ta and Ga, a coarser mesh of k-points may change the gradient by up to a quarter, or by 0.04 × 10²¹ V/m² where it is small."]}, "run_times": {"this_property": ["r²SCAN single point with electric field gradients (6 atoms, 4,500 k-points): 81 s on 4 vCPUs (Intel Xeon).", "r²SCAN single point with electric field gradients on a coarser k-mesh as a check (6 atoms, 2,312 k-points): 34 s on 4 vCPUs (Intel Xeon).", "r²SCAN single point (6 atoms, 972 k-points): 20 s on 4 vCPUs (Intel Xeon).", "Together these used 9.0 vCPU-minutes."]}}